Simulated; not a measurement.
{"formula": "TiVMn2", "space_group": "P4/mmm", "property": "dilute substitutional solute", "of": {"solute": "Au"}, "method": {"name": "r²SCAN supercell, relaxed in a fixed cell and corrected for its strain", "program": "dft", "known_error": "In pure non-magnetic metals, plain r²SCAN missed 22 measured heats of solution by 0.13 eV on average and up to 0.5, 32 changes of volume by 0.6 Å³ and up to 3.8, with transition metals' the worst, and 18 bindings with a vacancy by 0.07 eV and up to 0.2, and all three heats at saturation were 0.3 to 0.7 eV too high; no compound was checked; no magnet was checked in this functional."}, "notes": ["The remaining notes are on the crystal's structure and ground state.", "r²SCAN can give a metal moments that are too large, or that the real one lacks, and can choose the wrong order."], "values": {"replaces": "Ti", "heat_of_solution_from_its_element_eV": -0.46, "chemical_potential_of_the_replaced_atom_for_that_heat_from_its_element_eV": -0.21, "heat_of_solution_at_saturation_eV": 0.46, "change_of_volume_Å3_per_solute_atom": 21.5, "solute_moment_μB": 0.1}, "structure": {"cell": {"a": 2.973, "c": 6.077}, "sites": [["Ti", "1a", 0, 0, 0], ["V", "1b", 0, 0, 0.5], ["Mn", "2h", 0.5, 0.5, 0.2622]], "relaxed_in": "r²SCAN", "starting_structure": "a calculated one from the Open Quantum Materials Database"}, "ground_state": {"method": "r²SCAN", "program": "dft", "energy_above_hull_meV_per_atom": 6, "magnetic_order": "ferrimagnetic"}, "notes_on_the_results": {"notes": ["One atom of Au took the place of one of Ti or V or Mn in a ferrimagnetic supercell of 64 atoms that repeats every 10.4 Å, and the atoms were relaxed in the fixed cell. Each of three unlike sites was calculated.", "Its heat of solution on Ti is −0.46 eV, counted from fcc Au (space group Fm-3m), so dissolving it gives off heat. That is for the growth of the host that favours the solute most, with a chemical potential, counted from the element at 0 K, of −0.21 eV for Ti, in equilibrium with solid Ti₂VMn₃ from Alexandria, solid TiV₂Mn₃ from OQMD and solid TiMn₂ from the Materials Project. The heat would be −0.19 eV on V and −0.15 eV on Mn, in the growth that favours each. So those differences needn't be site preferences. The Au prefers the site of Ti to that of V by 0.27 eV where the host is grown poorest in Ti or V, and the site of Ti to that of Mn by 0.10 eV where it is poorest in Mn. At saturation the heat on Ti is 0.46 eV, with chemical potentials, counted from the elements at 0 K, of −0.92 eV for Au and −0.21 eV for Ti, in equilibrium with solid Ti₂VMn₃ from Alexandria, solid TiV₂Mn₃ from OQMD, solid Mn₂Au from the Materials Project and solid Ti₃Au from the Materials Project. That heat depends on how stable solid Ti₂VMn₃ and solid TiV₂Mn₃ really are, for which only a predicted structure was used. The higher the heat at saturation, the less dissolves.", "With the Au on Ti, relaxing moves the nearest atoms: 8 Mn by 0.06 Å outwards; 4 Ti by 0.01 Å outwards; 2 V by 0.01 Å inwards. The Au stays on the site, and as nearest neighbours has 8 Mn at 2.70 Å, 4 Ti at 2.98 Å and 2 V at 3.02 Å. By the cell's stress and the host's bulk modulus, each atom of Au would swell the crystal by 21.5 Å³, or 160% of a mean atom's volume. For the fixed cell's strain, 0.06 eV has been taken off its energy there. For a large misfit, larger cells changed the heats by up to 0.2 eV in our three tests, and may change them by more. The Au has a moment of 0.13 μB, along the host's. It changes the crystal's net moment by +4.24 μB.", "On V the Au would change the volume by +27.9 Å³, has a moment of 0.16 μB along the host's, and has 8 Mn at 2.64 Å, 4 V at 2.95 Å and 2 Ti at 3.02 Å. On Mn it would change the volume by +18.8 Å³, has next to no moment, and has 4 Ti at 2.68 Å, 4 V at 2.68 Å and 6 Mn at 2.99 to 3.10 Å.", "No site between the atoms was calculated. Each cell was relaxed again after the Au had been pushed 0.3 Å off its place, so that no symmetry could hold it. That gained no more than 0.02 eV. A lower form may still have been missed. Zero-point motion and the entropy of vibrations are left out."]}, "run_times": {"this_property": ["Choice of a supercell: 3 s on 16 vCPUs (AMD EPYC).", "r²SCAN single point, 3 runs (4 atoms, 3,072 k-points, spin-polarised): 33 to 38 s each on 4 vCPUs (Intel Xeon), summing to 1.8 min.", "r²SCAN single point, 3 runs (64 atoms, 192 k-points, spin-polarised): 2.5 to 4.2 min each on 16 vCPUs (Intel Xeon), summing to 10 min.", "r²SCAN relaxation in a fixed cell, 9 runs (64 atoms, 3×3×3 k-mesh, spin-polarised): from 63 s (4 steps) to 7.9 min (5 steps) on 16 vCPUs, summing to 30 min.", "Together these used 11 vCPU-hours.", "Its runs, timed or not, include those on the perfect crystal, but not any shared ones behind its elements' energies and its competing phases."]}}